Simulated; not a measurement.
{"formula": "Zr3InB", "space_group": "Pm-3m", "property": "optical response and colour of a metal", "method": {"name": "r²SCAN", "program": "dft", "known_error": "In our tests on 21 metals, its reflectance near 633 nm missed the measured one by 4 percentage points in the median, but by 19 to 28 in copper, TiN and AuAl₂, and in an earlier test by 38 in VN."}, "notes": ["The spectrum is that of independent particles, without local fields or spin–orbit coupling. The free electrons' damping isn't calculated, but taken as 0.1 eV. The transitions between bands are smeared by 0.1 eV, and their lifetimes, which would smooth peaks and dips, are left out.", "A reflectance is a flat surface's at normal incidence, and the colour is that of its mirror reflection in daylight. They and ε are means over polarisations. The film is free-standing and has that mean ε, and the sunlight is AM1.5G. The sphere is far smaller than the wavelength, and a value for a range is a mean over photon energy.", "The lowest plasmon is taken as the first energy at which ε₁ rises through zero with an ε₂ under 2, or under 5 if that zero is sharp. The strongest peak of energy loss can lie far higher."], "caution": "Some of these results are doubtful; see the notes after them.", "values": {"unscreened_plasma_energy_of_free_electrons_eV": 3.4, "lowest_plasmon_eV": 0.68, "interband_onset_eV": null, "width_of_clear_window_above_plasmon_eV": 0.07, "reflectance_percent": {"450 nm": 64, "550 nm": 51, "633 nm": 48, "650 nm": 48}, "permittivity_at_633_nm": {"ε1": 17, "ε2": 18}, "interband_ε2": {"0.5 eV": 0.06, "0.75 eV": 0.94, "1 eV": 4.9, "1.25 eV": 11, "1.5 eV": 16, "2 eV": 18, "3 eV": 18, "5 eV": 6.5}, "colour_CIELAB": {"L*": 77, "a*": -1, "b*": -10, "C*": 10}, "sunlight_absorbed_by_an_opaque_piece_percent": 51, "daylight_through_a_10_nm_film_percent": 17, "absorption_of_a_small_sphere_in_water_um2_per_um3": {"400 to 700 nm": 8.4, "700 to 1350 nm": 2.6}, "mean_interband_ε2_from_800_to_2500_nm": 6.6}, "structure": {"cell": {"a": 4.658}, "sites": [["Zr", "3c", 0, 0.5, 0.5], ["In", "1a", 0, 0, 0], ["B", "1b", 0.5, 0.5, 0.5]], "relaxed_in": "r²SCAN", "starting_structure": "a calculated one from the Alexandria database"}, "ground_state": {"method": "r²SCAN", "program": "dft", "energy_above_hull_meV_per_atom": 39, "magnetic_order": "none"}, "notes_on_the_results": {"notes": ["With the transitions between bands, the lowest plasmon lies at 0.68 eV, where the mean ε₁ rises through zero and ε₂, with the free electrons' part, is 4.0. With such a loss a zero counts only if its width is under a fifth of its energy, and this one's width is 0.10 eV, which depends on the assumed damping.", "Up to 8 eV, the mean ε₂ of the transitions between bands has local peaks of 40 at 2.6 eV and 12 at 5.4 eV. It is already over 1 at 0.3 eV, the lowest energy that is looked at, so no onset is given. But it falls under 1 higher up. Counting only energies below 5 eV, it stays there longest from 0.33 eV, and that stretch ends at 0.76 eV. It stays under 1 from the plasmon up to 0.76 eV, which is a clear window of 0.07 eV, less than the transitions are smeared by.", "Between 0.5 and 5 eV, a small sphere of it in water absorbs with its most prominent peak at 4.82 eV, where its cross-section for each volume is 63 μm² per μm³ and ε is −0.85 + 7.2i. The sphere's plasmon needs ε₁ near −3.5 and a small ε₂."]}, "run_times": {"this_property": ["r²SCAN single point with independent-particle optics (5 atoms, 686 k-points, 72 bands, k·p interpolation between the k-points): 44 s on 4 vCPUs (Intel Xeon)."]}}